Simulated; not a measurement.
{"formula": "CaSc2O4", "space_group": "Cmcm", "property": "point defect", "of": {"defect": "F on O's site", "site": ["O", "4c", 0, 0.4505, 0.25]}, "method": {"name": "HSE06 supercell at one k-point, with the atoms held where r²SCAN left them after a search in PBEsol, and corrected for its size", "program": "VASP 6.6.1, with our DFT code for the band gap and the permittivities, and pydefect 0.10.1 for the correction"}, "notes": ["Charges from +1 to −1 were calculated, in a supercell of 98 atoms whose images lie 10.3 Å apart. There, at one mean-value k-point, away from Γ, VASP relaxed twelve defect structures with PBEsol, and then, with r²SCAN, the best at each charge that the defect held. A relaxation stops, often at its first step in the second functional, once it is predicted to gain under 4 meV more in the first or 8 meV in the second, and that gain is counted. One that runs out of steps may have up to 50 meV left. The size correction (after Kumagai and Oba) uses a static permittivity of 18 to 23 by axis. Of three sites it is on the one that is lowest at a charge of +1, by 0.33 and 0.69 eV in PBEsol. Its other charges were started only there, and on another site its levels may differ.", "Only the nearest neighbours are listed, so longer bonds may be left out.", "The remaining notes are on the crystal's structure and ground state.", "The gap in r²SCAN is typically 20 to 30% too narrow, by our tests."], "caution": "Some of these results are doubtful; see the notes after them.", "structure": {"cell": {"a": 3.111, "b": 10.277, "c": 10.363}, "sites": [["Ca", "4c", 0, 0.1121, 0.25], ["Sc", "8f", 0, 0.3663, 0.0724], ["O", "4a", 0, 0, 0], ["O", "4c", 0, 0.4505, 0.25], ["O", "8f", 0, 0.2657, 0.61]], "relaxed_in": "r²SCAN", "starting_structure": "a calculated one from the Alexandria database"}, "values": {"host_band_gap_eV": 4.49, "stable_charges": [1, 0], "further_charges_may_be_stable": true, "transition_levels": [{"charges": "+1/0", "above_valence_band_eV": 4.46, "below_conduction_band_eV": 0.03, "kind": "shallow donor"}]}, "ground_state": {"method": "r²SCAN", "program": "our DFT code", "energy_above_hull_meV_per_atom": 16, "magnetic_order": "none"}, "notes_on_the_results": {"notes": ["VASP then ran HSE06 on two of the defect's structures and on the perfect cell, with the atoms held. Those are the states that were stable in r²SCAN or might become so, and the hybrid hasn't tested any other charge. The valence-band top is the perfect cell's highest level, moved by r²SCAN's step from its k-point to the true top, and the gap of 4.5 eV is HSE06's by our DFT code.", "As the Fermi level rises through the gap, the defect's charge goes from +1 to 0. (+1/0) is shallow: no deeper state of its electron was found, and a hydrogen-like model with a calculated band mass of 0.88 free-electron masses binds it by roughly 0.029 eV. No negative state was found to be stable in the gap (but no starting structure put a second electron into the first one's distortion).", "Counting from the valence-band top, the study from r²SCAN's energies, in the same gap, has (+1/0) at 4.42 eV. That study's energy at a charge of 0 isn't plain r²SCAN's, whose self-interaction tends to spread a carrier. The trapped electron's energy is taken from its orbital, as calculated in the same structure without that carrier. Not all of that study's levels are settled.", "At a charge of +1, it has 2 Sc at 2.21 Å and 2 Ca at 2.33 Å, where O had 2 Sc at 2.03 Å and 2 Ca at 2.28 Å.", "At a charge of −1 the extra electrons spread widely from each of the search's usual starting structures that settled in PBEsol, whose conduction band lies too low. So four distorted starting structures were relaxed again at a k-point where that band lies 0.37 eV higher. None gave a settled structure with those electrons localised in the gap. A DX centre isn't ruled out.", "A shallow level's depth isn't the hybrid's own, since the model takes its mass and permittivity from the study in r²SCAN. HSE06 often makes so wide a gap too narrow, by a few tenths of an eV or, in the widest, by over 2 eV, so levels may lie further from one edge or both than is given, and one just inside the true gap may be missed.", "The remaining notes are on the crystal's structure and ground state.", "The crystal lies 16 meV per atom above another structure of this formula, a measured one (COD 1528585) in space group Pnma."], "on_the_method": {"known_error": "Twenty donors' levels were 0.13 eV from measured ones on average, but the eight deeper than 0.1 eV were 0.3 off and the worst 1.2."}}, "run_times": {"this_property": ["Our DFT code, r²SCAN single point (14 atoms, 80 k-points): 13 s on 4 vCPUs (AMD EPYC).", "Our DFT code, HSE06 single point (14 atoms, 48 k-points): 42 s on 16 vCPUs (AMD EPYC).", "Our DFT code, r²SCAN single point with band energies (14 atoms, 108 k-points, bands at 4 k-points): 12 s on 4 vCPUs (AMD EPYC).", "Our DFT code, r²SCAN DFPT Γ-point phonons, permittivity and Born charges with their ground state (14 atoms, 80 k-points, further k-points of its own for the field's response): 26 s on 16 vCPUs (AMD EPYC).", "pydefect, finite-size charge corrections, 15 runs: 2 to 3 s each on 4 vCPUs (AMD EPYC), summing to 36 s.", "Its runs, timed or not, include those on the perfect crystal, and the semilocal search for the defect's structures."]}}